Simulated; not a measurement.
{"what": "The passage of one Hf atom through monolayer 1H-MoS₂ with a vacancy of one Mo and all its six S neighbours.", "series": ["Metals through monolayer 1H-MoS₂ with a vacancy of one Mo and all its six S neighbours (the metal changes)", "Hf through openings in monolayer 1H-MoS₂ (the opening changes)"], "method": "Plane-wave PAW DFT in our DFT code, with a smooth cutoff about 450 eV, Gaussian smearing of 0.01 eV, a dipole correction and a search for lower electronic states at each minimum and top. Structures, and every value that names no other method, are from r²SCAN+rVV10 on Γ alone, at its own lattice constant. The values of HSE06+rVV10, rev-vdW-DF2, RPBE are single points at those structures, and not their own minima or saddles. HSE06's rVV10 has our DFT code's own fitted damping. RPBE has no dispersion. Each value under energies includes the change that r²SCAN+rVV10 gave on a Γ-centred 3×3 k-mesh. The periodic cell is neutral, with one guest, and the sheet free-standing, with no substrate, metal film or field. Energies are static, with no zero-point or thermal terms, and with collinear spin and no spin–orbit coupling.", "search": "The learned potential PET-MAD-S 1.6 proposed the structures: it dropped the atom on up to ten spots of each face (or of one, where they're alike) and put it at 16 random places in the sheet, all within 3.8 Å of the defect's middle, and relaxed 9 ways through, of which 3 had their minima relaxed in DFT. The minima and tops given here were then relaxed in r²SCAN+rVV10, with every atom free and the cell fixed, the tops by a climbing elastic band. The atom was also dropped into the widest channel in r²SCAN+rVV10 itself. The path is the lowest over all those hops, which may be joined through copies by symmetry. Hops that looked far lower than the highest weren't climbed. No path was tried on which the atom stays behind in place of one of the sheet's, so a lower route may exist. The landings and the path were chosen on the coarser k-mesh. In choosing the deepest minimum, two more within 0.15 eV of the lowest were also compared on the finer one.", "lab_check": "The barriers are unchecked, as we found no measured one for a metal's passage through a known opening. Against related measurements, mostly on supported sheets or bulk crystals, r²SCAN+rVV10 missed two of our marks. Taking a top under the free atom's energy plus 0.3 eV as passable, it gave 4 of 5 reported outcomes (3 of them inferred with DFT's help), but not the only one that was blocked, Au at bilayer silica. For K on graphene it gave a binding 46% (0.46 eV) stronger, and a height just over 7% lower, than those on graphite, against marks of 25% and 7%. It met our marks on 6 bond lengths in graphene's holes (1.2% off on average; 4 are EXAFS fits of N-doped carbon powders) and on adatoms' sites and magnetism (5 of 6 right, but not Co's site).", "known_errors": "The search can miss a lower path or minimum. A second one, with other random starts and twice the effort, moved 5 of 58 random cases' barriers by over 0.1 eV: one down by 0.4 eV (53%), and four up by 8 to 14%. Another learned potential led DFT to a barrier over 0.1 eV lower in 2 of 27 (by 4 to 5%), and to such a deeper minimum in 1 of 28 (by 7% of its binding). Cells about twice as large moved 10 barriers by 0.05 eV on average (1.5% of their mean, but 45% of the smallest), and their binding energies by up to 7%, though the cases that depend most on the k-mesh weren't among them. In 4 cases VASP, on the same structures, differed by up to 0.02 eV in the barrier (at most 8%) and up to 0.13 eV in the binding energy (29% of that one).", "definitions": "A minimum counts if the guest has pulled none of the sheet's atoms from its place and lies within 4.6 Å of the defect's axis, or else only where no other was found. A landing is the lowest such one that an atom dropped from that side relaxed into, which can lie within the sheet, or at which the proposed paths stopped at over 2.1 Å from the middle on that side, if the way from there has the same top. A barrier is the path's top over that landing, so it leaves out the energy to get away again afterwards. The binding energy is the free atom's and the empty sheet's, less that of the deepest minimum that counts, which needn't lie on the path. A height is over the sheet's middle plane, as that lies about the atom. The solid metal is hcp Hf.", "doubts": ["Some of these results are doubtful; see the notes after them."], "empty_sheet": {"cell": "Mo26S48", "unstrained_lattice_constant_A": 3.172, "faces_are_alike": true, "widest_straight_channel_radius_to_the_nuclei_A": 3.09, "cell_moment_muB": {"r²SCAN+rVV10": 6.0, "HSE06+rVV10": 6.0, "rev-vdW-DF2": 6.0, "RPBE": 6.0}, "highest_filled_and_lowest_empty_level_from_the_upper_vacuum_eV": {"r²SCAN+rVV10": [-5.71, -5.42], "HSE06+rVV10": [-6.04, -5.33]}, "about": "This is the lowest form that was found from starts near the plain cut. One whose atoms have hopped to other sites could be lower.", "largest_move_as_the_opening_relaxed_A": 0.31}, "free_atom_moment_muB": {"r²SCAN+rVV10": 2.0, "HSE06+rVV10": 2.0, "rev-vdW-DF2": 2.0, "RPBE": 2.0}, "outcome": "A negative barrier means that those single points put the top's structure under the landing's, so that they show no barrier at that structure. In r²SCAN+rVV10 the opening holds the atom 6.3 eV more tightly than the perfect sheet does, so getting away costs more than passing.", "energies": {"barrier_from_above_eV": {"r²SCAN+rVV10": 0.43, "HSE06+rVV10": -0.17, "rev-vdW-DF2": 0.26, "RPBE": 0.56}, "binding_energy_eV": {"r²SCAN+rVV10": 9.1, "HSE06+rVV10": 8.74, "rev-vdW-DF2": 8.88, "RPBE": 8.36}, "top_over_the_free_atom_eV": {"r²SCAN+rVV10": -8.67, "HSE06+rVV10": -8.91, "rev-vdW-DF2": -8.62, "RPBE": -7.8}, "deepest_minimum_over_the_solid_metal_eV": {"r²SCAN+rVV10": -2.42}, "top_over_the_solid_metal_eV": {"r²SCAN+rVV10": -1.99}, "deepest_minimum_over_an_adatom_on_the_perfect_sheet_eV": {"r²SCAN+rVV10": -6.31, "HSE06+rVV10": -6.11, "rev-vdW-DF2": -6.26, "RPBE": -6.42}, "top_over_an_adatom_on_the_perfect_sheet_eV": {"r²SCAN+rVV10": -5.87, "HSE06+rVV10": -6.28, "rev-vdW-DF2": -6.0, "RPBE": -5.86}}, "agreement": {"barrier_from_above": "The 4 functionals span 0.73 eV (170% of r²SCAN+rVV10's value), and differ in sign.", "binding_energy": "The 4 functionals span 0.74 eV (8% of r²SCAN+rVV10's value), and agree on the sign.", "top_over_the_free_atom": "The 4 functionals span 1.11 eV (13% of r²SCAN+rVV10's value), and agree on the sign."}, "landing_from_above": {"height_A": 0.87, "nearest_neighbours_A": {"S": [2.58, 2.58, 2.62], "Mo": [3.06, 3.06, 3.06, 3.06, 3.08, 3.08]}, "guest_hirshfeld_moment_muB": 0.01, "guest_bader_charge_e": 1.71, "sheet_bonds_opened": ["Mo–S from 2.51 to 3.44 Å", "Mo–S from 2.51 to 3.51 Å", "Mo–S from 2.51 to 3.53 Å"], "largest_move_of_a_sheet_atom_A": 0.99, "cell_moment_muB": {"r²SCAN+rVV10": 2.0, "HSE06+rVV10": 0.0, "rev-vdW-DF2": 2.0, "RPBE": 2.0}, "highest_filled_and_lowest_empty_level_from_the_upper_vacuum_eV": {"r²SCAN+rVV10": [-5.77, -5.63], "HSE06+rVV10": [-6.08, -5.53]}}, "top_of_the_path": {"height_A": 0.0, "nearest_neighbours_A": {"Mo": [2.91, 2.91, 3.04, 3.04, 3.1, 3.1]}, "guest_hirshfeld_moment_muB": 0.32, "guest_bader_charge_e": 1.25, "largest_move_of_a_sheet_atom_A": 0.15, "cell_moment_muB": {"r²SCAN+rVV10": 2.0, "HSE06+rVV10": 2.0, "rev-vdW-DF2": 2.0, "RPBE": 2.0}, "about_the_moments": "On the finer k-mesh r²SCAN+rVV10 gives the cell 0.0 μB, so these moments, and the splitting of any levels, come partly from the coarser one.", "highest_filled_and_lowest_empty_level_from_the_upper_vacuum_eV": {"r²SCAN+rVV10": [-5.91, -5.72], "HSE06+rVV10": [-6.23, -5.54]}, "energy_of_bending_the_sheet_alone_eV": 0.26}, "path": {"about": "From above to below, in r²SCAN+rVV10, without the finer mesh. Energies count from the landing from above, and the images' include the smearing's entropy.", "steps": [{"minimum_eV": 0.0, "height_A": 0.87, "nearest_neighbours_A": {"S": [2.58, 2.58, 2.62], "Mo": [3.06, 3.06, 3.06, 3.06, 3.08, 3.08]}}, {"hop": "climbed", "top_eV": 0.55, "images_height_A": [0.87, 0.8, 0.0, -0.81, -0.87], "images_eV": [0.0, 0.12, 0.55, 0.06, 0.0], "images_cell_moment_muB": [2.0, 2.0, 2.0, 2.0, 2.0]}, {"minimum_eV": 0.0, "height_A": -0.87, "nearest_neighbours_A": {"S": [2.58, 2.58, 2.62], "Mo": [3.06, 3.06, 3.06, 3.06, 3.08, 3.08]}}], "crosses_this_far_from_the_axis_A": 0.1, "higher_paths_tops_eV": [0.59, 0.7]}, "structures": {"about": "Cartesian positions in Å, from r²SCAN+rVV10, of the guest and of 24 of the sheet's atoms about its way.", "cell": [[14.276, 8.242, 0.0], [-14.276, 8.242, 0.0], [0.0, 0.0, 17.0]], "empty": ["Mo 3.09 -0.19 0.00", "S 4.68 -0.92 1.57", "S 4.68 -0.92 -1.57", "S -2.93 1.67 1.52", "S -2.93 1.67 -1.52", "Mo -1.41 2.75 0.00", "S -1.55 4.52 1.56", "S -1.55 4.52 -1.56", "Mo 1.41 2.75 0.00", "S 2.93 1.67 1.52", "S 2.93 1.67 -1.52", "S 1.55 4.52 1.56", "S 1.55 4.52 -1.56", "Mo -1.73 -2.60 0.00", "S 0.00 -3.36 1.51", "S 0.00 -3.36 -1.51", "Mo 1.73 -2.60 0.00", "S 3.16 -3.60 1.57", "S 3.16 -3.60 -1.57", "S -3.16 -3.60 1.57", "S -3.16 -3.60 -1.57", "S -4.68 -0.92 1.57", "S -4.68 -0.92 -1.56", "Mo -3.09 -0.19 0.00"], "landing_from_above": ["Hf 0.00 0.00 0.92", "Mo 2.91 -0.21 -0.01", "S 4.60 -0.87 1.53", "S 4.63 -0.92 -1.56", "S -2.15 1.24 1.75", "S -2.93 1.69 -1.52", "Mo -1.30 2.62 -0.05", "S -1.54 4.41 1.51", "S -1.54 4.48 -1.57", "Mo 1.29 2.61 -0.04", "S 2.10 1.23 1.80", "S 2.92 1.67 -1.48", "S 1.54 4.42 1.51", "S 1.54 4.47 -1.57", "Mo -1.62 -2.42 -0.03", "S -0.02 -2.42 1.81", "S 0.02 -3.36 -1.47", "Mo 1.64 -2.41 -0.01", "S 3.05 -3.55 1.53", "S 3.11 -3.54 -1.56", "S -3.05 -3.54 1.51", "S -3.10 -3.57 -1.56", "S -4.59 -0.87 1.50", "S -4.65 -0.91 -1.57", "Mo -2.91 -0.18 -0.05"], "top_of_the_path": ["Hf 0.09 -0.05 0.00", "Mo 3.00 -0.11 0.00", "S 4.63 -0.90 1.55", "S 4.63 -0.90 -1.55", "S -2.98 1.72 1.54", "S -2.98 1.72 -1.54", "Mo -1.43 2.65 0.00", "S -1.55 4.46 1.55", "S -1.55 4.46 -1.55", "Mo 1.44 2.66 0.00", "S 2.97 1.71 1.55", "S 2.97 1.71 -1.55", "S 1.56 4.47 1.55", "S 1.56 4.47 -1.55", "Mo -1.59 -2.58 0.00", "S 0.00 -3.43 1.55", "S 0.00 -3.43 -1.55", "Mo 1.59 -2.54 0.00", "S 3.09 -3.56 1.55", "S 3.09 -3.56 -1.55", "S -3.09 -3.58 1.55", "S -3.09 -3.58 -1.55", "S -4.63 -0.89 1.55", "S -4.63 -0.89 -1.55", "Mo -3.01 -0.09 0.00"]}, "notes_on_the_results": {"doubts": ["The finer k-mesh moved r²SCAN+rVV10's barrier from 0.55 to 0.43 eV, so it probably depends on the cell's size too."]}, "run_times": ["relaxation with r²SCAN+rVV10 in our DFT code (3 atoms): 6 s on 8 vCPUs (AMD EPYC).", "starting structures, relaxed by the learned potential PET-MAD-S 1.6 (74 atoms): 49 s on 4 vCPUs (AMD EPYC).", "r²SCAN+rVV10 relaxations in our DFT code, with searches for lower electronic states, 25 runs (74 to 75 atoms): 299 to 1,627 s each on 16 vCPUs (AMD EPYC, Intel Xeon).", "a search for resting places and paths, by the learned potential PET-MAD-S 1.6 (75 atoms): 552 s on 8 vCPUs (AMD EPYC).", "r²SCAN+rVV10 climbing elastic band in our DFT code, with a search for lower electronic states at its top, 6 runs (75 atoms): 1,094 to 4,214 s each on 16 vCPUs (AMD EPYC, AMD EPYC 9755, Intel Xeon).", "single points in our DFT code, with searches for lower electronic states, by r²SCAN+rVV10, rev-vdW-DF2, RPBE, 6 runs (1 to 75 atoms): 75 to 3,038 s each on 16 vCPUs (AMD EPYC, Intel Xeon, Intel Xeon 6975P-C).", "HSE06+rVV10 single point in our DFT code, started from r²SCAN+rVV10's, with searches for lower electronic states, 2 runs (75 atoms): 2,647 to 5,832 s each on 16 vCPUs (AMD EPYC, Intel Xeon).", "single points in our DFT code, with searches for lower electronic states, by r²SCAN+rVV10 (74 atoms): 323 s on 16 vCPUs (AMD EPYC).", "HSE06+rVV10 single point in our DFT code, started from r²SCAN+rVV10's, with searches for lower electronic states, 2 runs (1 to 74 atoms): 18 to 161 s each on one H200.", "r²SCAN+rVV10 relaxation of the solid metal in our DFT code (2 atoms): 29 s on 8 vCPUs (AMD EPYC)."]}